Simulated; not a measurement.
{"formula": "MgCdS2", "space_group": "R3m", "property": "piezoelectric response", "method": {"name": "r²SCAN, from the Berry phases and stresses of strained cells, the Born charges and the vibrations at Γ, at 0 K", "program": "dft", "known_error": "In our tests of r²SCAN on three crystals like wurtzite, d₃₃ was 2 to 20% from the measured one, and a soft crystal's coefficients, or those whose electrons' and atoms' parts largely cancel, can be much further off."}, "notes": ["The coefficients are the independent ones of one domain, in Voigt's notation, with x along a and y in the plane of a and b. e is for a held strain, and d for a free crystal. Both change sign in the inverted crystal.", "The remaining notes are on the crystal's structure and ground state.", "The gap in r²SCAN is typically 20 to 30% too narrow, by our tests."], "values": {"largest_longitudinal_e_C_per_m2": 0.36, "largest_longitudinal_d_pC_per_N": 6.2, "largest_shear_d_pC_per_N": 10.6, "size_of_hydrostatic_d_pC_per_N": 0.1, "largest_longitudinal_g_mV_m_per_N": 90.8, "largest_thickness_coupling_k2_percent": 2.0, "largest_shear_thickness_coupling_k2_percent": 4.6, "largest_clamped_film_e31f_C_per_m2": 0.33, "largest_harvesting_figure_GPa": 1.6, "e_C_per_m2": {"e15": 0.15, "e22": 0.25, "e31": 0.17, "e33": -0.36}, "d_pC_per_N": {"d15": 4.5, "d22": 4.8, "d31": 3.1, "d33": -6.2}, "elastic_constants_GPa": {"C11": 91.5, "C12": 47.1, "C13": 41.0, "C33": 97.9, "C44": 16.2, "C14": -8.5}}, "structure": {"cell": {"a": 4.082, "c": 19.971}, "sites": [["Mg", "3a", 0, 0, 0], ["Cd", "3a", 0, 0, 0.4981], ["S", "3a", 0, 0, 0.3707], ["S", "3a", 0, 0, 0.8775]], "relaxed_in": "r²SCAN", "starting_structure": "a calculated one from the Alexandria database"}, "ground_state": {"method": "r²SCAN", "program": "dft", "energy_above_hull_meV_per_atom": 20, "magnetic_order": "none"}, "notes_on_the_results": {"notes": ["The longitudinal e is largest in size along c, at −0.36 C/m². Of that, +0.57 comes from the electrons with the atoms held, and −0.93 from the atoms' shifts.", "A plate's most nearly longitudinal thickness vibration has a coupling k² of up to 2.0%, with the plate's normal along c. Along it, the static permittivity with the cell held is 7.4, and the stiffness against stretching is 98 GPa. A shear thickness vibration's k² is up to 4.6%, with the normal along (x, y, z) = (0.00, 0.59, 0.81). Its motion is along (x, y, z) = (0.00, 0.81, −0.59), with an e of 0.30 C/m² in size and a stiffness at zero field of 28.3 GPa. The static permittivity along that normal is 7.4.", "In a film that its substrate holds in the plane, the transverse coefficient e₃₁,f, which is the charge on its faces for a stretch in the plane, is up to 0.33 C/m² in size, with the film's normal along (x, y, z) = (0.00, 0.95, 0.32). With that normal, e₃₁,f is −0.33 C/m² for a stretch along (x, y, z) = (1.00, 0.00, 0.00), against −0.30 for one across that. Of the −0.33, +0.53 comes from the electrons with the atoms held, and −0.86 from the atoms' shifts, to which the vibration at 245 cm⁻¹ (81% S and 19% Cd, by kinetic energy) gives −0.51. The harvesting figure e₃₁,f²/ε is up to 1.6 GPa, with the normal along (x, y, z) = (0.00, 0.95, 0.32), where the film's relative permittivity is 7.6.", "In size, the largest longitudinal d is 6.2 pC/N, along c. The largest voltage coefficient g of a plate with electrodes on its faces, which is d over the free crystal's permittivity, both along its normal, is 90.8 mV m/N, along c. The largest shear coefficient of any cut is 10.6 pC/N in size, with the field along (x, y, z) = (0.00, 0.60, 0.80), and the shear in a plane that contains the field. The hydrostatic coefficient, which is the polarisation that an equal pressure on all sides gives, is 0.1 pC/N in size. For a field along the polar axis, in whichever sense gives the larger result, the least of the three principal strain coefficients is −3.1 pC/N."]}, "run_times": {"this_property": ["r²SCAN DFPT Γ-point phonons, permittivity and Born charges with their ground state (4 atoms, 196 k-points, further k-points of its own for the field's response): 41 s on 4 vCPUs (AMD EPYC).", "r²SCAN single point with Berry-phase polarisation, 5 runs (4 atoms, 6×6×6 k-mesh): 9 to 14 s each on 4 vCPUs (AMD EPYC), summing to 55 s.", "Together these used 6.4 vCPU-minutes."]}}